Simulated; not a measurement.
{"defect": "a vacancy of O", "passivant": "F", "place": "1.9 Å into the amorphous SiO₂ from interface 1, orthorhombic Hf₀.₅Zr₀.₅O₂(100) under amorphous SiO₂", "stack": "orthorhombic Hf₀.₅Zr₀.₅O₂(100) on amorphous SiO₂", "series": ["the passivants of one O vacancy (at O254, a vacancy of O) in a stack of orthorhombic Hf₀.₅Zr₀.₅O₂(100) on amorphous SiO₂, by the passivant", "F at the O vacancy of amorphous SiO₂ in a stack of orthorhombic Hf₀.₅Zr₀.₅O₂(100) on amorphous SiO₂, by its depth at interface 1, orthorhombic Hf₀.₅Zr₀.₅O₂(100) under amorphous SiO₂"], "model": "The clean cell has 261 atoms and is 11.3 × 11.3 Å in the plane. It repeats 13 Å of orthorhombic Hf₀.₅Zr₀.₅O₂ and 13 Å of amorphous SiO₂, with no vacuum. The periodic stack has 13 Å of orthorhombic Hf₀.₅Zr₀.₅O₂(100), at its own lattice, and 13 Å of amorphous SiO₂, with two abrupt interfaces and no hydrogen. The crystal's longest axis is normal to the interfaces, so it is polarised along them, and not across them. The glass was melted and quenched between the crystal's faces, with springs to keep the crystal whole, on the learned potential NEP89, and then annealed on the learned potential PET-MAD, while a restraint kept the layers from polarising along the normal. This one was chosen from 8 that r²SCAN relaxed, by their energies, gaps, built-in fields and odd coordinations. It was made with Hf, of which Zr then replaced half, in an ordered pattern. r²SCAN aged it by keeping whichever of 252 local disturbances lowered it, and relaxed its atoms and its period. It is one model of many possible local structures.", "method": "Plane-wave PAW DFT in our DFT code, with waves that fade out about a cutoff of 510 eV and end at 561, the one k-point (¼, ¼, ¼) and 0.01 eV of Gaussian smearing. The meta-GGA r²SCAN and the screened hybrid HSE06 each relaxed all the atoms, at a fixed lattice. The learned potential PET-MAD, which knows no charge, relaxed 48 starts of the bare defect and 50 with the passivant, and proposed their forms. Rough neutral single points, and then the relaxed states' orbitals, suggested which charges could be stable with the Fermi level between about -0.5 and 7.0 eV on HSE06's scale below. No charge past ±4 was tried, nor past ±2 in a cell that differs from the clean one only by an O atom or an added H. r²SCAN relaxed the likeliest forms, and any that were built by rule, with the charge +2, +1 or 0 when bare and +1, 0 or −1 with the passivant. In each charge that the bare defect or the passivated one held, it also relaxed any new form among the lowest two that another learned potential found from those forms and 32 or more distortions. For the bare and the passivated defect that search had two rounds, whose starts and forms are counted together, repeats included. The second had more and other distortions, and handed up to twice as many forms to r²SCAN. HSE06 relaxed the lowest of them, and further starts. Each charge's lowest state was then solved again with a free spin and a search for lower electronic states. A charge counts only if it stays at the defect, and its periodic images are removed by this study's own solution of Komsa and Pasquarello's model for layered dielectrics. The single points are only of the charges that HSE06 holds. So small a cell can't show a shallow level. A layer's band edges are calculated apart, in the same functional on a k-mesh, and lined up by the potential at its inner atoms. They are the bulk material's, and lack a thin layer's confinement, though a monolayer's are those of the lone sheet. A crystal's have r²SCAN's shift from spin–orbit coupling, which nothing else has, and a glass's lie in the tails of its bands. No energy has vibrations or temperature.", "known_errors": "Against 10 measured activation energies of H₂'s reaction with dangling bonds and of the H's loss, with zero-point terms, HSE06 was 0.35 eV off on average (16% of their size). That missed our marks, but beat predicting no change between like cases. The others' mean misses were: HISS 0.36 eV (17%), r²SCAN 0.39 eV (18%). At the Si and Ge of a channel, its barriers counted from H₂ in the gas were on average 0.33 eV too low (21%), and its energies to free an H atom 0.48 eV too high (18%). Some of the measured barriers count from H₂ dissolved in the oxide, which could move that first error by 0.1 eV (6%) either way. Those are all in Si, SiGe, SiC or SiO₂, and no other material's, passivant's or step's energy was checked. r²SCAN's anharmonic X–H stretches were on average 2.6% from 12 measured ones, some of them on free surfaces. That failed our check, as it did no better between like cases than predicting no change. Against 10 measured levels of dangling bonds at Si and SiC under SiO₂, HSE06 was 0.58 eV off on average (28% of the gap). That failed our check, as it did no better between like cases than predicting no change. On Si its +1/0 levels were on average 0.31 eV too low (28%), and its 0/−1 levels 0.13 eV too high (12%). On SiC those of a C adatom over a second-layer C, which may not be the measured centre, were 2.01 eV too high (62%). Against 46 measured levels of main-group defects in bulk crystals, placed in the middle of such stacks' channels, HSE06 gave a value for 43, and was 0.13 eV off on average (7% of the gap). That missed our marks, but beat predicting no change between like cases. Against 24 measured levels of transition metals placed likewise, HSE06 was 0.18 eV off on average (13% of the gap). That passed our check. Against 9 measured levels in insulators, which are less surely assigned, HSE06 gave a value for 7, and was 0.54 eV off on average (8% of the insulator's calculated gap), mostly too low. That missed our marks, but beat predicting no change between like cases. Against 36 measured valence offsets at insulators, HSE06 was 0.73 eV off on average (36% of their size), mostly too low. That missed our marks, but beat predicting no change between like cases. HSE06's isotropic hyperfine couplings were a median of 22% from 9 measured ones. That missed our marks, but beat predicting no change between like cases. A 4×4 k-mesh moved r²SCAN's formation energies of seven defects by up to 0.03 eV (about 1%) in a stack on Si that is 12 Å wide, and a Si vacancy's by 0.18 eV (about 5%) in one of 11 Å. The search for forms had one round unless the method says two, and it can miss a lower one, above all in a glass. After one round, a harder search put some charge over 0.1 eV lower in r²SCAN in 18 of 70 random defects, by 0.55 eV on average (19% of those formation energies) and up to 1.3. After two, a third round did so in 8 of 50 others, by 0.47 eV on average (23% of those formation energies) and up to 1.0. A state with fewer than two unpaired electrons had our DFT code's light search for lower electronic states, and its standard one lowered none of 180 such states. In 139 defects, VASP's r²SCAN levels on the same structures differed by 0.02 eV on average (0.8% of the first layer's HSE06 gap). In 73 cases drawn at random, a wider search from another seed found a passivated form over 0.1 eV lower in r²SCAN for 21, by up to 3.44 eV (74% of its binding energy). In 69 cases, VASP's r²SCAN binding energy on the same structures differed by 0.03 eV on average (0.5%).", "notes": ["The lone interstitial: In HSE06's charge −1 it brings the new bond Si164–F262. Charge +1 is lower in part of the gap, with holes in a new bond between two of the stack's anions beside the F.", "Where a charge has rebonded, that goes into its binding and reaction energies too.", "Bare: In HSE06's charge +2 every held start rebonded, so that the defect left the site at which it was made, or spread into the glass. A level to a charge that stayed includes that rearrangement, which needn't be undone when the carrier returns.", "Bare: In r²SCAN charge +2 lies 0.37 eV lower, by its relaxation alone, once the defect has moved to a site nearby, which isn't counted here.", "Bare: In charge +2 the atoms ended in different forms in HSE06 and r²SCAN, so part of their difference is one of structure.", "Bare: The defect may have further levels in its own layer's wider gap, since a charge whose orbital lies in the bands of orthorhombic Hf₀.₅Zr₀.₅O₂ can't be kept on it here.", "With the passivant: The defect may have further levels in its own layer's wider gap, since a charge whose orbital lies in the bands of orthorhombic Hf₀.₅Zr₀.₅O₂ can't be kept on it here.", "Bare: In HSE06's charge +2 the atoms that have moved or rebonded reach nearly or right across the cell, so that form may need its own periodic images. "], "conventions": "Edges, levels and orbitals count from each functional's own valence edge of orthorhombic Hf₀.₅Zr₀.₅O₂, where that layer comes nearest to the bare defect, though a lone interstitial inside that layer counts from the edge at its own place. A built-in field makes that edge vary with depth, which moves any energy that changes the charge. A binding energy is what it takes to remove the passivant, and a reaction energy is negative where passivation gives energy off. An energy at an edge or at mid-gap has the Fermi level there in orthorhombic Hf₀.₅Zr₀.₅O₂, and each defect in its lowest held charge. Atoms keep their numbers in the clean stack, added ones follow those, and z runs across the layers. Each near atom is at its periodic image nearest the defect, so a bond may cross the cell's edge. An IAO charge is an atom's charge in our DFT code's intrinsic atomic orbitals.", "band_edges_eV": {"HSE06": {"orthorhombic Hf₀.₅Zr₀.₅O₂": {"valence": 0.0, "conduction": 5.57}, "amorphous SiO₂": {"valence": -0.52, "conduction": 6.95}}, "HISS": {"orthorhombic Hf₀.₅Zr₀.₅O₂": {"valence": 0.0, "conduction": 6.44}, "amorphous SiO₂": {"valence": -0.56, "conduction": 7.98}}, "TASK": {"orthorhombic Hf₀.₅Zr₀.₅O₂": {"valence": 0.0, "conduction": 5.2}, "amorphous SiO₂": {"valence": -0.51, "conduction": 7.99}}, "r²SCAN": {"orthorhombic Hf₀.₅Zr₀.₅O₂": {"valence": 0.0, "conduction": 4.45}, "amorphous SiO₂": {"valence": -0.42, "conduction": 5.94}}, "G₀W₀ from HSE06, in the bulk crystal, on HSE06's scale, with no like correction to the defect's levels": {"known_error": "G₀W₀'s edges aren't shown to be better than the hybrids'.", "orthorhombic Hf₀.₅Zr₀.₅O₂": {"valence": -0.77, "conduction": 5.62}}}, "binding_energy_eV": {"against a free F atom": {"with both in charge +1": {"HSE06": 6.3, "HISS": 6.4, "r²SCAN": 6.5}, "with both in charge 0": {"HSE06": 2.92, "HISS": 3.08, "r²SCAN": 3.2}, "at the valence edge": {"HSE06": 2.58, "HISS": 2.2, "r²SCAN": 4.13}, "at mid-gap": {"HSE06": 4.66, "HISS": 5.02, "r²SCAN": 4.61}, "at the conduction edge": {"HSE06": 6.34, "HISS": 6.65, "r²SCAN": 6.29}}, "against interstitial F, as found at one place 5.9 Å into the amorphous SiO₂": {"at the valence edge, with that as the fluoride ion": {"HSE06": 3.38, "r²SCAN": 3.92}, "at mid-gap, with that as the fluoride ion": {"HSE06": 2.67, "r²SCAN": 2.17}, "at the conduction edge, with that as the fluoride ion": {"HSE06": 1.57, "r²SCAN": 1.62}, "at the valence edge, with that in its lowest charge, which in HSE06 is +1": {"HSE06": 0.3, "r²SCAN": 2.47}}}, "reaction_energy_at_mid-gap_eV": {"exchanging atoms with F₂ molecules": {"HSE06": -3.89, "HISS": -4.37, "r²SCAN": -3.75}, "from HF, giving off 1/2 H₂": {"HSE06": -0.98, "HISS": -1.33, "r²SCAN": -0.94}}, "effect on the gap of orthorhombic Hf₀.₅Zr₀.₅O₂": {"bare, it has a deep level in the gap, with a charge that has rebonded; with the passivant, it has a deep level in the gap": ["HSE06", "HISS", "TASK"], "bare, it has a deep level in the gap; with the passivant, it has a deep level in the gap": ["r²SCAN"]}, "lowest_held_charges_as_the_Fermi_level_rises_through_that_gap": {"bare": {"HSE06": ["+2", "0"], "HISS": ["+2", "0"], "TASK": ["+2", "0"], "r²SCAN": ["+2", "0"]}, "passivated": {"HSE06": ["+1", "−1"], "HISS": ["+1", "−1"], "TASK": ["+1", "−1"], "r²SCAN": ["+1", "−1"]}}, "charge_transition_levels_eV": {"bare": {"+2/+1, which are never the lowest together in HSE06": {"HSE06": 3.71, "HISS": 4.2, "TASK": 3.76, "r²SCAN": 2.37}, "+2/0": {"HSE06": 2.43, "HISS": 3.02, "TASK": 2.0, "r²SCAN": 1.35}, "+1/0, which are never the lowest together in HSE06": {"HSE06": 1.15, "HISS": 1.84, "TASK": 0.24, "r²SCAN": 0.33}}, "passivated": {"+1/0, which are never the lowest together in HSE06": {"HSE06": 4.52, "HISS": 5.16, "TASK": 4.12, "r²SCAN": 3.64}, "+1/−1": {"HSE06": 3.33, "HISS": 4.02, "TASK": 2.75, "r²SCAN": 2.5}, "0/−1, which are never the lowest together in HSE06": {"HSE06": 2.14, "HISS": 2.87, "TASK": 1.38, "r²SCAN": 1.37}}}, "agreement_of_the_functionals": {"spread_of_the_binding_energy_at_mid-gap": "0.41 eV, or 9% of HSE06's binding energy", "all_give_the_reaction_with_the_elements_one_sign": true}, "bare_at_mid-gap_in_HSE06": [{"charge": "0", "net_spin_moment_mu_B": 0, "atoms": [{"atom": "Si169", "bonds_angstrom": {"O233": 1.626, "O214": 1.639, "O242": 1.702, "Si162": 2.403}, "bond_angles_degrees": [98.2, 98.5, 103.7, 105.0, 113.9, 132.4], "iao_charge": 1.29, "iao_charge_in_the_clean_stack": 1.77}, {"atom": "Si162", "bonds_angstrom": {"O235": 1.62, "O209": 1.625, "O210": 1.632, "Si169": 2.403}, "bond_angles_degrees": [105.0, 108.0, 108.4, 110.3, 112.1, 113.0], "iao_charge": 1.43, "iao_charge_in_the_clean_stack": 1.83}], "distances_across_the_defect_angstrom": {"Si169–Si162": 2.4}, "new_bonds_angstrom": {"Si162–Si169": 2.4}, "largest_move_of_a_host_atom_angstrom": {"within 5 Å": 0.53, "beyond": 0.3}, "included_correction_for_periodic_images_eV": 0.0}], "higher_forms_with_the_passivant": {"charge +1": {"HSE06": [{"eV_higher": 0.12, "net_spin_moment_mu_B": 0, "new_bonds_angstrom": {"Si162–F262": 1.77, "Si169–F262": 1.66}}], "r²SCAN": [{"eV_higher": 0.09, "net_spin_moment_mu_B": 0, "new_bonds_angstrom": {"Si162–F262": 1.77, "Si169–F262": 1.66}}, {"eV_higher": 0.46, "net_spin_moment_mu_B": 0, "new_bonds_angstrom": {"O135–Si169": 1.83, "Si162–F262": 1.75, "Si169–F262": 1.7}, "broken_bonds_angstrom": {"Hf46–O98": 3.0}}, {"eV_higher": 0.51, "net_spin_moment_mu_B": 0, "new_bonds_angstrom": {"Hf50–O137": 2.37, "O119–Si169": 1.71, "Si162–F262": 1.59}, "broken_bonds_angstrom": {"Hf39–O119": 2.85, "Zr44–O242": 2.88}}]}, "charge 0": {"HSE06": [{"eV_higher": 0.22, "net_spin_moment_mu_B": 1, "new_bonds_angstrom": {"Si169–F262": 1.59}}], "r²SCAN": [{"eV_higher": 0.17, "net_spin_moment_mu_B": 1, "new_bonds_angstrom": {"Si169–F262": 1.6}}, {"eV_higher": 0.9, "net_spin_moment_mu_B": 1, "new_bonds_angstrom": {"Si169–F262": 1.55}}]}}, "run_times": ["r²SCAN relaxation in our DFT code, 44 runs (260 to 262 atoms): 142 to 1,425 s each on 16 vCPUs (AMD EPYC, AMD EPYC 9755, AMD EPYC 9R45, Intel Xeon, Intel Xeon 6975P-C, Intel Xeon Platinum 8375C).", "search of the defect's forms with the learned potential PET-MAD, 6 runs (260 to 262 atoms): 178 to 654 s each on 16 vCPUs (AMD EPYC, Intel Xeon).", "r²SCAN single point with a search for lower states in our DFT code, 6 runs (260 to 262 atoms): 239 to 1,043 s each on 16 vCPUs (AMD EPYC, Intel Xeon, Intel Xeon 6975P-C).", "r²SCAN rough single points on the proposed forms in our DFT code, 15 runs (260 to 262 atoms): 92 to 1,507 s each on 16 vCPUs (AMD EPYC, AMD EPYC 9755, Intel Xeon).", "relaxations with a learned potential, and not DFT, 18 runs (260 to 262 atoms): 6 to 19 s each on one shared H100.", "HSE06 relaxation in our DFT code, 4 runs (260 to 262 atoms): 552 to 996 s each on 16 vCPUs (AMD EPYC, Intel Xeon).", "HSE06 single point with a search for lower states in our DFT code (261 atoms): 51 s on one H200.", "HSE06 relaxation in our DFT code, 8 runs (260 to 262 atoms): 20 to 49 s each on one H100.", "HSE06 single point with a search for lower states in our DFT code, 6 runs (260 to 261 atoms): 48 to 60 s each on one H100.", "HISS single point with a search for lower states in our DFT code, 7 runs (260 to 261 atoms): 64 to 83 s each on one H100.", "TASK single point with a search for lower states in our DFT code, 6 runs (260 to 261 atoms): 18 to 25 s each on one H100.", "TASK single point with a search for lower states in our DFT code (261 atoms): 261 s on 16 vCPUs (AMD EPYC).", "r²SCAN relaxation in our DFT code, 17 runs (261 atoms): 15 to 47 s each on one H100.", "r²SCAN single point with a search for lower states in our DFT code, 6 runs (261 to 262 atoms): 17 to 42 s each on one H100.", "HSE06 relaxation in our DFT code (262 atoms): 957 s on 32 vCPUs (Intel Xeon).", "HSE06 single point with a search for lower states in our DFT code, 3 runs (262 atoms): 1,470 to 2,971 s each on 32 vCPUs (Intel Xeon)."]}